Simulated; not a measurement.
{"material": "TiN(001) on PbWO₄(101) (scheelite structure)", "family": "metal films on ceramics with which they would react", "design": {"metal": "TiN(001)", "substrate": "PbWO4(101)"}, "interface": "TiN(001) on PbWO₄(101) (scheelite structure)", "metal_structure": "rock salt", "model": "A clean film on a clean face, at 0 K. It is strained to a common cell with at least six of its atoms to a layer, and never to a smaller one or a multiple of that, even where the two lattices match, so it usually meets the face at many different sites. The work of adhesion is the work to part them, or twice the metal's surface energy if that is less. The contact angle follows from it by the Young–Dupré equation.", "method": "r²SCAN+rVV10 with PAW at 450 eV, in the DFT code. The learned potential PET-MAD searched for the face's reconstruction and the film's placing, and DFT relaxed the lowest that it found, with the ceramic's lower half held and the film's outer layers rigid. There is no dipole correction. Each material's crystal and surface energy, and an insulator's band edges, were calculated once beforehand, and aren't among this design's timed runs.", "check_against_measurements": {"summary": "This method failed its check. On 45 pairs that would react, changes in the work of adhesion were 1.3 J/m² from those of liquid drops, mostly read at second hand, where 0.45 was allowed and predicting none gives 0.94. Under half of the large changes had the right sign. The drops' works were divided by 0.78, for temperature. A real drop lies on the products of its reaction, while this film lies on the unreacted crystal. The angle was not scored, and the height and any barrier are unchecked.", "properties": {}}, "warnings": ["A barrier below about 1 eV may be no barrier at all, since r²SCAN's Fermi level stops near its own conduction edge, which lies up to 0.8 eV below HSE06's.", "There is no Hubbard U, and no spin unless the metal is a magnet, so electrons that pass to the oxide's cations are poorly described.", "There is no spin–orbit coupling, which weakens the bonds of metallic bismuth, and lowers the conduction edge of a compound of lead or bismuth.", "The film is perfectly ordered, and none of its elements is let gather at a face. Its contact angle is only formal."], "caution": "Some of these results are doubtful; see the notes after them.", "work_of_adhesion_J_per_m2": 0.63, "work_to_part_J_per_m2": 0.63, "work_to_part_before_sides_relax_J_per_m2": 1.16, "work_to_part_by_PET_MAD_J_per_m2": 0.48, "given_back_as_sides_relax_J_per_m2": {"film": 0.15, "ceramic": 0.37}, "contact_angle_degrees": 130, "metal_surface_energy_J_per_m2": 1.78, "ceramic_surface_energy_mean_of_both_faces_J_per_m2": 0.5, "first_layer_above_highest_ceramic_atom_angstrom": 2.16, "first_layer_to_nearest_ceramic_atom": {"N–Pb": {"least_angstrom": 2.5, "mean_angstrom": 3.46, "film_atoms": 12, "film_atoms_near_the_least": 2, "near_means_within_angstrom": 0.35}, "N–O": {"least_angstrom": 2.65, "mean_angstrom": 2.98, "film_atoms": 12, "film_atoms_near_the_least": 4, "near_means_within_angstrom": 0.35}, "N–W": {"least_angstrom": 3.25, "mean_angstrom": 4.11, "film_atoms": 12, "film_atoms_near_the_least": 2, "near_means_within_angstrom": 0.35}, "Ti–Pb": {"least_angstrom": 2.85, "mean_angstrom": 3.55, "film_atoms": 12, "film_atoms_near_the_least": 3, "near_means_within_angstrom": 0.35}, "Ti–O": {"least_angstrom": 2.18, "mean_angstrom": 2.96, "film_atoms": 12, "film_atoms_near_the_least": 5, "near_means_within_angstrom": 0.35}, "Ti–W": {"least_angstrom": 3.42, "mean_angstrom": 4.2, "film_atoms": 12, "film_atoms_near_the_least": 5, "near_means_within_angstrom": 0.35}}, "in_the_top_angstrom_of_a_cell_of_the_bare_face": "3 O and 1 Pb", "area_angstrom2": 107.3, "film_principal_strains": [0.0663, -0.0605], "angle_as_laid_between_film_shortest_in_plane_bond_and_face_shortest_repeat_degrees": 0.0, "k_mesh": [4, 2, 1], "electron_barrier_with_HSE06_edges_eV": 0.9, "ceramic_HSE06_gap_on_its_mesh_eV": 4.36, "barrier_range_over_the_middle_atoms_eV": 0.49, "barrier_definition": "The bulk's HSE06 conduction edge, lined up on the electrostatic potential at the slab's middle atoms, less the slab's r²SCAN+rVV10 Fermi level. The range is the span of those atoms' line-ups. That span is between single sites of a thin, relaxed slab, and isn't the mean's error. In 173 test designs the innermost atoms alone moved the mean by at most about 0.25 eV.", "bulk_HSE06_and_r2SCAN_edges_seconds_on_16_CPUs": 376, "crystals": ["PbWO₄ is indexed in I41/a, with a = 5.452 Å, c = 11.933 Å, as DFT relaxed it. It started from the Crystallography Open Database's entry 9009813, which PET-MAD relaxed first."], "structure_relaxed_by_PET_MAD": {"cell_angstrom": [[-5.011, 5.035, 0.0], [-11.289, -10.07, 0.0], [0.0, 0.0, 28.596]], "elements": ["Pb", "Pb", "Pb", "O", "O", "O", "O", "O", "O", "O", "O", "O", "W", "W", "W", "O", "O", "O", "O", "O", "O", "W", "W", "W", "O", "O", "O", "O", "O", "O", "O", "O", "O", "Pb", "Pb", "Pb", "Pb", "Pb", "Pb", "O", "O", "O", "O", "O", "O", "O", "O", "O", "W", "W", "W", "O", "O", "O", "O", "O", "O", "W", "W", "W", "O", "O", "O", "O", "O", "O", "O", "O", "O", "Pb", "Pb", "Pb", "Ti", "Ti", "Ti", "Ti", "Ti", "Ti", "Ti", "Ti", "Ti", "Ti", "Ti", "Ti", "N", "N", "N", "N", "N", "N", "N", "N", "N", "N", "N", "N", "Ti", "Ti", "Ti", "Ti", "Ti", "Ti", "Ti", "Ti", "Ti", "Ti", "Ti", "Ti", "N", "N", "N", "N", "N", "N", "N", "N", "N", "N", "N", "N", "Ti", "Ti", "Ti", "Ti", "Ti", "Ti", "Ti", "Ti", "Ti", "Ti", "Ti", "Ti", "N", "N", "N", "N", "N", "N", "N", "N", "N", "N", "N", "N", "Ti", "Ti", "Ti", "Ti", "Ti", "Ti", "Ti", "Ti", "Ti", "Ti", "Ti", "Ti", "N", "N", "N", "N", "N", "N", "N", "N", "N", "N", "N", "N"], "positions_angstrom": [[-8.578, -5.43, 5.634], [-15.682, -5.43, 5.634], [-6.486, -0.395, 5.634], [-8.982, -1.136, 5.5], [-11.074, -6.171, 5.5], [-1.878, -1.136, 5.5], [-11.712, -1.904, 6.036], [-13.804, -6.939, 6.036], [-4.608, -1.904, 6.036], [-13.634, -4.142, 6.412], [-4.438, 0.892, 6.412], [-6.531, -4.142, 6.412], [-10.054, -1.877, 6.676], [-12.147, -6.912, 6.676], [-2.95, -1.877, 6.676], [-9.478, -3.591, 6.914], [-11.57, -8.626, 6.914], [-7.385, 1.444, 6.914], [-9.138, -6.584, 7.589], [-4.953, 3.486, 7.589], [-7.046, -1.549, 7.589], [-13.568, -3.242, 7.921], [-4.372, 1.792, 7.921], [-6.465, -3.242, 7.921], [-9.942, -0.999, 8.24], [-12.035, -6.034, 8.24], [-2.839, -0.999, 8.24], [-11.941, -3.136, 8.644], [-2.745, 1.899, 8.644], [-4.838, -3.136, 8.644], [-14.589, -4.162, 9.067], [-5.393, 0.873, 9.067], [-7.486, -4.162, 9.067], [-10.022, -4.692, 9.182], [-0.826, 0.343, 9.182], [-7.93, 0.343, 9.182], [-11.379, -1.085, 10.284], [-13.444, -6.125, 10.271], [-4.319, -1.214, 10.355], [-8.937, -6.746, 10.587], [-4.605, 3.169, 10.58], [-6.852, -1.785, 10.517], [-9.528, -2.834, 10.882], [-11.66, -7.74, 10.966], [-7.358, 2.29, 10.968], [-11.639, -4.877, 11.785], [-2.254, 0.023, 11.998], [-9.397, 0.08, 11.602], [-10.016, -7.67, 11.666], [-5.709, 2.266, 11.641], [-7.906, -2.684, 11.636], [-14.517, -4.329, 11.938], [-5.218, 0.564, 11.996], [-7.21, -4.314, 12.022], [-11.695, -2.054, 12.559], [-2.894, 2.094, 13.856], [-4.957, -2.402, 12.679], [-11.208, -3.717, 13.056], [-2.395, 0.393, 13.707], [-9.393, 1.0, 13.123], [-7.935, -1.721, 13.117], [-9.941, -6.888, 13.259], [-5.577, 3.078, 13.211], [-9.492, -3.846, 13.488], [-12.133, -9.82, 14.624], [-7.768, 1.148, 13.833], [-12.105, -3.903, 14.578], [-3.552, -0.694, 14.551], [-5.399, -4.698, 14.46], [-7.898, -5.575, 13.872], [-15.019, -5.717, 13.94], [-6.049, -0.597, 13.924], [-9.872, 7.07, 16.877], [-8.702, 4.124, 16.725], [-7.587, 1.206, 16.821], [-11.437, 3.276, 16.902], [-10.311, 0.341, 16.672], [-14.14, 2.44, 16.846], [-13.022, -0.488, 16.92], [-16.871, 1.558, 16.712], [-15.714, -1.33, 16.888], [-14.574, -4.236, 16.918], [-18.416, -2.187, 16.904], [-5.979, 4.99, 16.768], [-7.93, 6.03, 16.759], [-6.771, 3.08, 16.721], [-10.658, 5.192, 16.705], [-9.51, 2.243, 16.698], [-13.357, 4.329, 16.692], [-12.237, 1.406, 16.699], [-11.081, -1.56, 16.704], [-14.93, 0.546, 16.714], [-13.801, -2.369, 16.724], [-17.658, -0.319, 16.783], [-16.499, -3.185, 16.778], [-4.052, 3.917, 16.673], [-4.094, 3.926, 18.878], [-7.922, 5.979, 18.875], [-6.806, 3.1, 18.856], [-10.646, 5.171, 18.865], [-9.496, 2.227, 18.845], [-13.398, 4.359, 18.856], [-12.195, 1.384, 18.873], [-11.071, -1.542, 18.841], [-14.956, 0.58, 18.88], [-13.754, -2.391, 18.888], [-17.662, -0.262, 18.889], [-16.5, -3.232, 18.898], [-9.868, 7.064, 18.856], [-8.723, 4.119, 18.827], [-7.573, 1.195, 18.833], [-11.438, 3.286, 18.864], [-10.29, 0.347, 18.809], [-14.149, 2.453, 18.84], [-13.005, -0.491, 18.88], [-16.862, 1.607, 18.828], [-15.72, -1.325, 18.867], [-14.573, -4.266, 18.88], [-18.44, -2.174, 18.873], [-6.002, 4.966, 18.848], [-9.865, 7.063, 20.983], [-8.718, 4.126, 20.983], [-7.571, 1.189, 20.983], [-11.434, 3.287, 20.983], [-10.287, 0.35, 20.983], [-14.151, 2.448, 20.983], [-13.004, -0.49, 20.983], [-16.868, 1.608, 20.983], [-15.72, -1.329, 20.983], [-14.573, -4.266, 20.983], [-18.437, -2.168, 20.983], [-6.001, 4.965, 20.983], [-7.933, 6.014, 20.983], [-6.786, 3.077, 20.983], [-10.65, 5.175, 20.983], [-9.503, 2.238, 20.983], [-13.366, 4.336, 20.983], [-12.219, 1.399, 20.983], [-11.072, -1.538, 20.983], [-14.936, 0.559, 20.983], [-13.789, -2.378, 20.983], [-17.652, -0.28, 20.983], [-16.505, -3.217, 20.983], [-4.069, 3.916, 20.983], [-4.069, 3.916, 23.096], [-7.933, 6.014, 23.096], [-6.786, 3.077, 23.096], [-10.65, 5.175, 23.096], [-9.503, 2.238, 23.096], [-13.366, 4.336, 23.096], [-12.219, 1.398, 23.096], [-11.072, -1.538, 23.096], [-14.936, 0.559, 23.096], [-13.789, -2.378, 23.096], [-17.652, -0.28, 23.096], [-16.505, -3.217, 23.096], [-9.865, 7.063, 23.096], [-8.718, 4.126, 23.096], [-7.571, 1.189, 23.096], [-11.434, 3.287, 23.096], [-10.287, 0.35, 23.096], [-14.151, 2.448, 23.096], [-13.004, -0.49, 23.096], [-16.868, 1.608, 23.096], [-15.72, -1.329, 23.096], [-14.573, -4.266, 23.096], [-18.437, -2.168, 23.096], [-6.001, 4.965, 23.096]]}, "structure_relaxed_by_DFT": {"cell_angstrom": [[-5.011, 5.035, 0.0], [-11.289, -10.07, 0.0], [0.0, 0.0, 28.596]], "elements": ["Pb", "Pb", "Pb", "O", "O", "O", "O", "O", "O", "O", "O", "O", "W", "W", "W", "O", "O", "O", "O", "O", "O", "W", "W", "W", "O", "O", "O", "O", "O", "O", "O", "O", "O", "Pb", "Pb", "Pb", "Pb", "Pb", "Pb", "O", "O", "O", "O", "O", "O", "O", "O", "O", "W", "W", "W", "O", "O", "O", "O", "O", "O", "W", "W", "W", "O", "O", "O", "O", "O", "O", "O", "O", "O", "Pb", "Pb", "Pb", "Ti", "Ti", "Ti", "Ti", "Ti", "Ti", "Ti", "Ti", "Ti", "Ti", "Ti", "Ti", "N", "N", "N", "N", "N", "N", "N", "N", "N", "N", "N", "N", "Ti", "Ti", "Ti", "Ti", "Ti", "Ti", "Ti", "Ti", "Ti", "Ti", "Ti", "Ti", "N", "N", "N", "N", "N", "N", "N", "N", "N", "N", "N", "N", "Ti", "Ti", "Ti", "Ti", "Ti", "Ti", "Ti", "Ti", "Ti", "Ti", "Ti", "Ti", "N", "N", "N", "N", "N", "N", "N", "N", "N", "N", "N", "N", "Ti", "Ti", "Ti", "Ti", "Ti", "Ti", "Ti", "Ti", "Ti", "Ti", "Ti", "Ti", "N", "N", "N", "N", "N", "N", "N", "N", "N", "N", "N", "N"], "positions_angstrom": [[-8.578, -5.43, 5.634], [-15.682, -5.43, 5.634], [-6.486, -0.395, 5.634], [-8.982, -1.136, 5.5], [-11.074, -6.171, 5.5], [-1.878, -1.136, 5.5], [-11.712, -1.904, 6.036], [-13.804, -6.939, 6.036], [-4.608, -1.904, 6.036], [-13.634, -4.142, 6.412], [-4.438, 0.892, 6.412], [-6.531, -4.142, 6.412], [-10.054, -1.877, 6.676], [-12.147, -6.912, 6.676], [-2.95, -1.877, 6.676], [-9.478, -3.591, 6.914], [-11.57, -8.626, 6.914], [-7.385, 1.444, 6.914], [-9.138, -6.584, 7.589], [-4.953, 3.486, 7.589], [-7.046, -1.549, 7.589], [-13.568, -3.242, 7.921], [-4.372, 1.792, 7.921], [-6.465, -3.242, 7.921], [-9.942, -0.999, 8.24], [-12.035, -6.034, 8.24], [-2.839, -0.999, 8.24], [-11.941, -3.136, 8.644], [-2.745, 1.899, 8.644], [-4.838, -3.136, 8.644], [-14.589, -4.162, 9.067], [-5.393, 0.873, 9.067], [-7.486, -4.162, 9.067], [-10.022, -4.692, 9.182], [-0.826, 0.343, 9.182], [-7.93, 0.343, 9.182], [-11.379, -1.048, 10.314], [-13.466, -6.126, 10.384], [-4.249, -1.298, 10.487], [-8.974, -6.657, 10.512], [-4.668, 3.322, 10.509], [-6.895, -1.712, 10.517], [-9.579, -2.805, 10.823], [-11.651, -7.819, 10.925], [-7.315, 1.993, 11.034], [-11.557, -4.906, 11.488], [-2.1, -0.26, 11.657], [-9.32, 0.004, 11.521], [-10.01, -7.615, 11.62], [-5.612, 2.216, 11.566], [-7.964, -2.62, 11.624], [-14.333, -4.193, 11.908], [-4.808, 0.631, 11.783], [-7.236, -4.257, 11.934], [-11.784, -2.082, 12.45], [-2.694, 2.046, 13.342], [-4.912, -2.483, 12.597], [-11.229, -3.757, 12.83], [-2.322, 0.312, 13.336], [-9.36, 0.929, 13.063], [-7.977, -1.704, 13.123], [-10.032, -6.789, 13.189], [-5.537, 2.854, 13.206], [-9.532, -3.789, 13.349], [-12.11, -9.89, 14.298], [-7.882, 1.094, 14.064], [-12.138, -4.077, 14.3], [-3.508, -0.679, 14.253], [-5.506, -4.807, 14.233], [-7.917, -5.517, 13.776], [-14.908, -5.83, 13.947], [-5.97, -0.534, 13.957], [-9.969, 6.995, 16.527], [-8.676, 4.013, 16.405], [-7.742, 1.151, 16.405], [-11.425, 3.106, 16.539], [-10.384, 0.216, 16.407], [-14.212, 2.367, 16.516], [-13.074, -0.601, 16.62], [-16.908, 1.424, 16.423], [-15.748, -1.424, 16.562], [-14.693, -4.264, 16.588], [-18.399, -2.341, 16.584], [-6.039, 4.894, 16.472], [-7.974, 5.937, 16.469], [-6.82, 2.976, 16.407], [-10.697, 5.105, 16.404], [-9.572, 2.142, 16.393], [-13.427, 4.23, 16.414], [-12.295, 1.3, 16.416], [-11.126, -1.682, 16.405], [-14.991, 0.453, 16.425], [-13.849, -2.472, 16.44], [-17.702, -0.437, 16.486], [-16.544, -3.283, 16.475], [-4.107, 3.814, 16.364], [-4.115, 3.82, 18.535], [-7.994, 5.886, 18.566], [-6.85, 2.98, 18.54], [-10.713, 5.072, 18.504], [-9.534, 2.127, 18.534], [-13.433, 4.261, 18.524], [-12.249, 1.287, 18.569], [-11.117, -1.655, 18.536], [-15.025, 0.488, 18.563], [-13.782, -2.498, 18.582], [-17.723, -0.367, 18.568], [-16.558, -3.319, 18.594], [-9.925, 6.967, 18.516], [-8.768, 4.017, 18.505], [-7.627, 1.095, 18.498], [-11.477, 3.182, 18.53], [-10.343, 0.244, 18.512], [-14.193, 2.352, 18.517], [-13.06, -0.586, 18.579], [-16.916, 1.501, 18.522], [-15.762, -1.426, 18.546], [-14.632, -4.358, 18.559], [-18.485, -2.281, 18.553], [-6.053, 4.864, 18.533], [-9.915, 6.963, 20.66], [-8.768, 4.026, 20.66], [-7.621, 1.089, 20.66], [-11.484, 3.187, 20.66], [-10.337, 0.25, 20.66], [-14.201, 2.348, 20.66], [-13.054, -0.59, 20.66], [-16.918, 1.508, 20.66], [-15.77, -1.429, 20.66], [-14.623, -4.366, 20.66], [-18.487, -2.268, 20.66], [-6.051, 4.865, 20.66], [-7.983, 5.914, 20.661], [-6.836, 2.977, 20.661], [-10.7, 5.075, 20.661], [-9.553, 2.138, 20.661], [-13.416, 4.236, 20.661], [-12.269, 1.299, 20.661], [-11.122, -1.638, 20.661], [-14.986, 0.459, 20.661], [-13.839, -2.478, 20.661], [-17.702, -0.38, 20.661], [-16.555, -3.317, 20.661], [-4.119, 3.816, 20.661], [-4.119, 3.816, 22.773], [-7.983, 5.914, 22.773], [-6.836, 2.977, 22.773], [-10.7, 5.075, 22.773], [-9.553, 2.138, 22.773], [-13.416, 4.236, 22.773], [-12.269, 1.298, 22.773], [-11.122, -1.638, 22.773], [-14.986, 0.459, 22.773], [-13.839, -2.478, 22.773], [-17.702, -0.38, 22.773], [-16.555, -3.317, 22.773], [-9.915, 6.963, 22.773], [-8.768, 4.026, 22.773], [-7.621, 1.089, 22.773], [-11.484, 3.187, 22.773], [-10.337, 0.25, 22.773], [-14.201, 2.348, 22.773], [-13.054, -0.59, 22.773], [-16.918, 1.508, 22.773], [-15.77, -1.429, 22.773], [-14.623, -4.366, 22.773], [-18.487, -2.268, 22.773], [-6.051, 4.865, 22.773]]}, "notes_on_the_results": {"warnings": ["The ceramic's top, from which the height is taken, is at its highest O, and 0.23 Å above the bare face's. Of the atoms in its outer 1 Å, 6 of 10 O have risen by 0.16 to 0.78 Å, 1 of 1 W has risen by 0.45 Å, 1 of 10 O has sunk by 0.17 Å and 1 of 3 Pb has sunk by 0.16 Å. The rest have kept their heights within 0.1 Å.", "By PET-MAD's energies of known phases, these two would react, by 0.07 eV an atom. This is their contact before any new phase has grown."]}, "run_times": ["search of a film's placings with PET-MAD (168 atoms): 237 s on 16 vCPUs (AMD EPYC).", "r²SCAN+rVV10 relaxation of a slab, 5 runs (72 to 168 atoms): 43 to 1,151 s each on 16 vCPUs (AMD EPYC, Intel Xeon).", "r²SCAN+rVV10 levels of a slab (168 atoms): 179 s on 16 vCPUs (Intel Xeon)."]}